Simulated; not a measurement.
{"material": "β-Al₀.₅In₀.₅GaO₃/β-Ga₂O₃ on β-Ga₂O₃(001)", "family": "junctions of β-Ga₂O₃'s alloys", "design": {"substrate": "beta-Ga2O3", "face": "001", "first": "beta-Al0.5In0.5GaO3", "second": "beta-Ga2O3"}, "junction": "β-Al₀.₅In₀.₅GaO₃/β-Ga₂O₃ on β-Ga₂O₃(001)", "structure": "β-gallia", "substrate": "β-Ga₂O₃", "face": "(001)", "method": {"program": "dft", "version": "0.2.0 for most permittivities and relaxations of superlattices", "settings": "PAW at 520 eV. Each layer is relaxed in r²SCAN as a strained bulk crystal. Its band edges are those of a dielectric-dependent hybrid, which is PBE0 with its share of exact exchange set once to the inverse of the layer's electronic permittivity in r²SCAN. r²SCAN adds the shifts from a finer k-mesh and from spin–orbit coupling. The potentials at the atoms of an r²SCAN superlattice line up the two layers, whose middles are held while the interfaces relax, and the barriers are the mean of its two interfaces'."}, "check_against_measurements": {"summary": "The barrier for electrons was compared with 10 measured junctions of β-(Al,Ga)₂O₃ on β-Ga₂O₃ (Bhuiyan et al., 2020, 2021 and 2023; Wakabayashi et al., 2018), each a valence offset from photoemission plus measured gaps, with up to 52% Al, which was rounded to eighths. Its mean error was 0.07 eV in a value and 0.12 eV in a change between two junctions, but nine of the ten come from one laboratory and are uncertain by 0.15 to 0.2 eV, and four are on (100), which isn't offered here since its calculated value depends by up to 0.2 eV on where the alloy's cell is cut. The barrier for holes, on which the type of alignment rests, failed its check, and the face's effect, alloys with In or more Al, other substrates and the gaps are unchecked.", "properties": {"barrier for electrons": {"bar": "met", "least_change_taken_as_resolved": "0.2 eV"}}, "failed": {"barrier for holes": "an error in a change of 0.133 eV, against a bar of 0.06 and 0.125 for predicting no change"}}, "warnings": "An alloy is one small ordered cell, the interfaces are undoped, and the atoms don't vibrate. Whether a layer could be grown, or would relax its strain, separate or take another structure, is untested.", "definitions": "The barrier for electrons is the second layer's conduction edge less the first's, and that for holes is the first's valence edge less the second's. Of the four methods, the last is the result, and the only one that the check against measurements speaks of. The substrate only sets the lattice in the plane. Strain is positive under tension, against a lattice that in an alloy is interpolated linearly between calculated ones.", "barriers_from_the_first_layer_into_the_second_eV": {"r²SCAN": {"electrons": 0.034, "holes": 0.225}, "HSE06": {"electrons": 0.096, "holes": 0.237}, "dielectric-dependent hybrid": {"electrons": 0.06, "holes": 0.167}, "that hybrid with spin–orbit coupling": {"electrons": 0.059, "holes": 0.166}}, "calculated_alignment": "between straddling and staggered, as one barrier is under 0.1 eV", "layers": [{"material": "β-Al₀.₅In₀.₅GaO₃", "is_an_ordered_model_of_an_alloy": true, "strains_along_the_cell_vectors_in_the_plane_percent": [-2.02, -1.97], "principal_strains_in_the_plane_percent": [-2.02, -1.97], "strain_along_the_growth_percent": 1.73, "mean_bonds_A": {"In–O": 2.13, "Al–O": 1.955, "Ga–O in tetrahedra": 1.841}, "electronic_permittivity_r2scan": 3.63, "share_of_exact_exchange": 0.276, "orbitals_of_the_edges_r2scan": {"valence": {"O 2p": 0.984, "Ga 3d": 0.01}, "conduction": {"O 2s": 0.281, "O 2p": 0.089, "In 5s": 0.232, "In 5p": 0.013, "Al 3s": 0.072, "Ga 4s": 0.302, "Ga 4p": 0.009}}, "gap_eV": {"r²SCAN": 2.763, "HSE06": 3.837, "dielectric-dependent hybrid": 4.813, "that hybrid with spin–orbit coupling": 4.815}, "structure_before_relaxing_A": {"symbols": ["O", "O", "O", "O", "O", "O", "O", "O", "O", "O", "O", "O", "In", "Al", "In", "Al", "Ga", "Ga", "Ga", "Ga"], "cell": [[12.254, 0.0, 0.0], [0.0, 3.039, 0.0], [-1.325409, 0.0, 5.788433]], "positions": [[1.876115, 0.0, 0.636728], [8.003115, 1.5195, 0.636728], [5.737354, 0.0, 1.487627], [11.864354, 1.5195, 1.487627], [9.554854, 0.0, 2.529545], [3.427854, 1.5195, 2.529545], [1.373737, 0.0, 3.258888], [7.500737, 1.5195, 3.258888], [5.191237, 0.0, 4.300806], [-0.935763, 1.5195, 4.300806], [9.052476, 0.0, 5.151705], [2.925476, 1.5195, 5.151705], [7.671462, 0.0, 1.817568], [1.544462, 1.5195, 1.817568], [3.257129, 0.0, 3.970865], [9.384129, 1.5195, 3.970865], [10.879431, 0.0, 1.186629], [4.752431, 1.5195, 1.186629], [0.04916, 0.0, 4.601804], [6.17616, 1.5195, 4.601804]]}, "structure_after_relaxing_A": {"symbols": ["O", "O", "O", "O", "O", "O", "O", "O", "O", "O", "O", "O", "In", "Al", "In", "Al", "Ga", "Ga", "Ga", "Ga"], "cell": [[12.254, 0.0, 0.0], [0.0, 3.039, 0.0], [-1.319117, 0.0, 5.817896]], "positions": [[1.738834, -0.0, 0.640081], [8.173853, 1.5195, 0.595891], [5.606272, -0.0, 1.463696], [11.862342, 1.5195, 1.456907], [9.720097, 0.0, 2.680736], [3.267965, 1.5195, 2.35381], [1.214786, -0.0, 3.13716], [7.666918, 1.5195, 3.464086], [5.328612, 0.0, 4.3542], [-0.927459, 1.5195, 4.360989], [9.19605, 0.0, 5.177815], [2.76103, 1.5195, 5.222005], [7.685194, -0.0, 1.931999], [1.407566, 1.5195, 1.752576], [3.249689, 0.0, 3.885897], [9.527317, 1.5195, 4.06532], [10.880198, -0.0, 1.184404], [4.627253, 1.5195, 1.117411], [0.054685, 0.0, 4.633492], [6.307631, 1.5195, 4.700485]]}}, {"material": "β-Ga₂O₃", "is_an_ordered_model_of_an_alloy": false, "strains_along_the_cell_vectors_in_the_plane_percent": [0.0, 0.0], "principal_strains_in_the_plane_percent": [0.0, 0.0], "strain_along_the_growth_percent": -0.01, "mean_bonds_A": {"Ga–O": 1.998, "Ga–O in tetrahedra": 1.844}, "electronic_permittivity_r2scan": 3.77, "share_of_exact_exchange": 0.265, "orbitals_of_the_edges_r2scan": {"valence": {"O 2p": 0.986, "Ga 4p": 0.005, "Ga 3d": 0.007}, "conduction": {"O 2s": 0.318, "O 2p": 0.009, "Ga 4s": 0.66, "Ga 4p": 0.012}}, "gap_eV": {"r²SCAN": 3.023, "HSE06": 4.17, "dielectric-dependent hybrid": 5.04, "that hybrid with spin–orbit coupling": 5.041}, "structure_before_relaxing_A": {"symbols": ["O", "O", "O", "O", "O", "O", "O", "O", "O", "O", "O", "O", "Ga", "Ga", "Ga", "Ga", "Ga", "Ga", "Ga", "Ga"], "cell": [[12.254, 0.0, 0.0], [0.0, 3.039, 0.0], [-1.386625, 0.0, 5.641077]], "positions": [[1.869381, 0.0, 0.620518], [7.996381, 1.5195, 0.620518], [5.721621, 0.0, 1.449757], [11.848621, 1.5195, 1.449757], [9.528103, 0.0, 2.465151], [3.401103, 1.5195, 2.465151], [1.339272, 0.0, 3.175926], [7.466272, 1.5195, 3.175926], [5.145753, 0.0, 4.19132], [-0.981247, 1.5195, 4.19132], [8.997993, 0.0, 5.020559], [2.870993, 1.5195, 5.020559], [7.65224, 0.0, 1.771298], [1.52524, 1.5195, 1.771298], [3.215135, 0.0, 3.869779], [9.342135, 1.5195, 3.869779], [10.866882, 0.0, 1.156421], [4.739882, 1.5195, 1.156421], [0.000493, 0.0, 4.484656], [6.127493, 1.5195, 4.484656]]}, "structure_after_relaxing_A": {"symbols": ["O", "O", "O", "O", "O", "O", "O", "O", "O", "O", "O", "O", "Ga", "Ga", "Ga", "Ga", "Ga", "Ga", "Ga", "Ga"], "cell": [[12.254, 0.0, 0.0], [0.0, 3.039, 0.0], [-1.386338, 0.0, 5.640738]], "positions": [[1.861229, -0.0, 0.615715], [7.988229, 1.5195, 0.615715], [5.726313, -0.0, 1.445238], [11.853313, 1.5195, 1.445238], [9.524832, -0.0, 2.462098], [3.397832, 1.5195, 2.462098], [1.34283, -0.0, 3.178639], [7.46983, 1.5195, 3.178639], [5.141349, -0.0, 4.1955], [-0.985651, 1.5195, 4.1955], [9.006433, -0.0, 5.025023], [2.879433, 1.5195, 5.025023], [7.636168, -0.0, 1.773907], [1.509168, 1.5195, 1.773907], [3.231494, -0.0, 3.866831], [9.358494, 1.5195, 3.866831], [10.86025, -0.0, 1.157464], [4.73325, 1.5195, 1.157464], [0.007411, -0.0, 4.483274], [6.134411, 1.5195, 4.483274]]}}], "superlattice": {"thicknesses_A": {"β-Al₀.₅In₀.₅GaO₃": 14.5, "β-Ga₂O₃": 14.1}, "atoms_held": [1, 4, 7, 10, 13, 16, 19, 21, 23, 25, 26, 28, 31, 34, 37, 39, 41, 44, 46, 48, 51, 53, 54, 56, 58, 60, 63, 66, 69, 72, 75, 78, 80, 82, 85, 88, 91, 93, 95, 98], "structure_before_relaxing_A": {"symbols": ["O", "O", "O", "O", "O", "O", "O", "O", "O", "O", "O", "O", "O", "O", "O", "O", "O", "O", "O", "O", "O", "O", "O", "O", "O", "O", "O", "O", "O", "O", "In", "In", "In", "Al", "Al", "Al", "In", "In", "Al", "Al", "Ga", "Ga", "Ga", "Ga", "Ga", "Ga", "Ga", "Ga", "Ga", "Ga", "O", "O", "O", "O", "O", "O", "O", "O", "O", "O", "O", "O", "O", "O", "O", "O", "O", "O", "O", "O", "O", "O", "O", "O", "O", "O", "O", "O", "O", "O", "Ga", "Ga", "Ga", "Ga", "Ga", "Ga", "Ga", "Ga", "Ga", "Ga", "Ga", "Ga", "Ga", "Ga", "Ga", "Ga", "Ga", "Ga", "Ga", "Ga"], "cell": [[12.254, 0.0, 0.0], [0.0, 3.039, 0.0], [5.490362, 0.0, 28.646585]], "positions": [[1.738834, 0.0, 0.640081], [12.673717, 0.0, 6.457977], [11.3546, 0.0, 12.275873], [8.173853, 1.5195, 0.595891], [6.854736, 1.5195, 6.413787], [5.535619, 1.5195, 12.231683], [5.606272, 0.0, 1.463696], [4.287155, 0.0, 7.281592], [2.968038, 0.0, 13.099488], [11.862342, 1.5195, 1.456907], [10.543225, 1.5195, 7.274803], [9.224108, 1.5195, 13.092699], [9.720097, 0.0, 2.680736], [8.40098, 0.0, 8.498632], [7.081863, 0.0, 14.316528], [3.267965, 1.5195, 2.35381], [1.948848, 1.5195, 8.171706], [12.883731, 1.5195, 13.989602], [1.214786, 0.0, 3.13716], [12.149669, 0.0, 8.955056], [7.666918, 1.5195, 3.464086], [6.347801, 1.5195, 9.281982], [5.328612, 0.0, 4.3542], [4.009495, 0.0, 10.172096], [11.326541, 1.5195, 4.360989], [10.007424, 1.5195, 10.178885], [9.19605, 0.0, 5.177815], [7.876933, 0.0, 10.995711], [2.76103, 1.5195, 5.222005], [13.695913, 1.5195, 11.039901], [7.685194, 0.0, 1.931999], [6.366077, 0.0, 7.749895], [5.04696, 0.0, 13.567791], [1.407566, 1.5195, 1.752576], [12.342449, 1.5195, 7.570472], [11.023332, 1.5195, 13.388368], [3.249689, 0.0, 3.885897], [1.930572, 0.0, 9.703793], [9.527317, 1.5195, 4.06532], [8.2082, 1.5195, 9.883216], [10.880198, 0.0, 1.184404], [9.561081, 0.0, 7.0023], [8.241964, 0.0, 12.820196], [4.627253, 1.5195, 1.117411], [3.308136, 1.5195, 6.935307], [14.243019, 1.5195, 12.753203], [12.308685, 0.0, 4.633492], [10.989568, 0.0, 10.451388], [6.307631, 1.5195, 4.700485], [4.988514, 1.5195, 10.518381], [10.124268, 0.0, 17.980824], [8.73793, 0.0, 23.621562], [3.997268, 1.5195, 17.980824], [14.86493, 1.5195, 23.621562], [13.989352, 0.0, 18.810347], [12.603014, 0.0, 24.451085], [7.862352, 1.5195, 18.810347], [6.476014, 1.5195, 24.451085], [5.533871, 0.0, 19.827207], [16.401533, 0.0, 25.467945], [11.660871, 1.5195, 19.827207], [10.274533, 1.5195, 25.467945], [10.992207, 0.0, 14.90301], [9.605869, 0.0, 20.543748], [8.219531, 0.0, 26.184486], [4.865207, 1.5195, 14.90301], [15.732869, 1.5195, 20.543748], [14.346531, 1.5195, 26.184486], [14.790726, 0.0, 15.919871], [13.404388, 0.0, 21.560609], [12.01805, 0.0, 27.201347], [8.663726, 1.5195, 15.919871], [7.277388, 1.5195, 21.560609], [5.89105, 1.5195, 27.201347], [6.40181, 0.0, 16.749394], [5.015472, 0.0, 22.390132], [15.883134, 0.0, 28.03087], [12.52881, 1.5195, 16.749394], [11.142472, 1.5195, 22.390132], [9.756134, 1.5195, 28.03087], [15.899207, 0.0, 19.139016], [14.512869, 0.0, 24.779754], [9.772207, 1.5195, 19.139016], [8.385869, 1.5195, 24.779754], [12.880871, 0.0, 15.591202], [11.494533, 0.0, 21.23194], [10.108195, 0.0, 26.872678], [6.753871, 1.5195, 15.591202], [5.367533, 1.5195, 21.23194], [16.235195, 1.5195, 26.872678], [6.869289, 0.0, 18.522573], [5.482951, 0.0, 24.163311], [12.996289, 1.5195, 18.522573], [11.609951, 1.5195, 24.163311], [9.656788, 0.0, 16.207645], [8.27045, 0.0, 21.848383], [6.884112, 0.0, 27.489121], [3.529788, 1.5195, 16.207645], [14.39745, 1.5195, 21.848383], [13.011112, 1.5195, 27.489121]]}, "structure_after_relaxing_A": {"symbols": ["O", "O", "O", "O", "O", "O", "O", "O", "O", "O", "O", "O", "O", "O", "O", "O", "O", "O", "O", "O", "O", "O", "O", "O", "O", "O", "O", "O", "O", "O", "In", "In", "In", "Al", "Al", "Al", "In", "In", "Al", "Al", "Ga", "Ga", "Ga", "Ga", "Ga", "Ga", "Ga", "Ga", "Ga", "Ga", "O", "O", "O", "O", "O", "O", "O", "O", "O", "O", "O", "O", "O", "O", "O", "O", "O", "O", "O", "O", "O", "O", "O", "O", "O", "O", "O", "O", "O", "O", "Ga", "Ga", "Ga", "Ga", "Ga", "Ga", "Ga", "Ga", "Ga", "Ga", "Ga", "Ga", "Ga", "Ga", "Ga", "Ga", "Ga", "Ga", "Ga", "Ga"], "cell": [[12.254, 0.0, 0.0], [0.0, 3.039, 0.0], [5.490362, 0.0, 28.646585]], "positions": [[1.772955, 0.0, 0.682915], [12.673717, 0.0, 6.457977], [11.39146, 0.0, 12.297009], [8.094854, 1.5195, 0.528533], [6.854736, 1.5195, 6.413787], [5.533272, 1.5195, 12.210312], [5.575852, 0.0, 1.508174], [4.287155, 0.0, 7.281592], [2.908703, 0.0, 13.008806], [11.886924, 1.5195, 1.459243], [10.543225, 1.5195, 7.274803], [9.262865, 1.5195, 13.131465], [9.70463, 0.0, 2.678604], [8.40098, 0.0, 8.498632], [7.02959, 0.0, 14.223418], [3.276551, 1.5195, 2.354786], [1.948848, 1.5195, 8.171706], [12.890467, 1.5195, 14.117241], [1.22226, 0.0, 3.149956], [12.149669, 0.0, 8.955056], [7.659842, 1.5195, 3.445996], [6.347801, 1.5195, 9.281982], [5.32799, 0.0, 4.381244], [4.009495, 0.0, 10.172096], [11.322048, 1.5195, 4.345843], [10.007424, 1.5195, 10.178885], [9.19605, 0.0, 5.177815], [7.893939, 0.0, 10.995575], [2.76103, 1.5195, 5.222005], [13.639975, 1.5195, 11.033609], [7.673594, 0.0, 1.885638], [6.366077, 0.0, 7.749895], [4.960739, 0.0, 13.509809], [1.427713, 1.5195, 1.79687], [12.342449, 1.5195, 7.570472], [11.082399, 1.5195, 13.419502], [3.270788, 0.0, 3.889283], [1.930572, 0.0, 9.703793], [9.509077, 1.5195, 4.067078], [8.2082, 1.5195, 9.883216], [10.894378, 0.0, 1.235115], [9.561081, 0.0, 7.0023], [8.272805, 0.0, 12.803326], [4.631427, 1.5195, 1.093652], [3.308136, 1.5195, 6.935307], [14.158189, 1.5195, 12.772829], [12.308685, 0.0, 4.633492], [11.003604, 0.0, 10.459135], [6.307631, 1.5195, 4.700485], [4.980466, 1.5195, 10.506631], [10.145264, 0.0, 17.982925], [8.73793, 0.0, 23.621562], [3.962412, 1.5195, 17.978794], [14.86493, 1.5195, 23.621562], [13.989352, 0.0, 18.810347], [12.603734, 0.0, 24.470074], [7.862352, 1.5195, 18.810347], [6.472654, 1.5195, 24.433649], [5.533871, 0.0, 19.827207], [16.408167, 0.0, 25.482499], [11.660871, 1.5195, 19.827207], [10.267476, 1.5195, 25.454487], [10.935064, 0.0, 14.810734], [9.605869, 0.0, 20.543748], [8.201301, 0.0, 26.180074], [4.84934, 1.5195, 15.029902], [15.732869, 1.5195, 20.543748], [14.358863, 1.5195, 26.185594], [14.725227, 0.0, 15.845811], [13.404388, 0.0, 21.560609], [11.985921, 0.0, 27.223616], [8.703589, 1.5195, 15.957864], [7.277388, 1.5195, 21.560609], [5.911869, 1.5195, 27.194358], [6.437467, 0.0, 16.758286], [5.015472, 0.0, 22.390132], [15.929438, 0.0, 28.082389], [12.501513, 1.5195, 16.720291], [11.142472, 1.5195, 22.390132], [9.704249, 1.5195, 27.980646], [15.899207, 0.0, 19.139016], [14.533173, 0.0, 24.785329], [9.772207, 1.5195, 19.139016], [8.364604, 1.5195, 24.777229], [12.793046, 0.0, 15.529175], [11.494533, 0.0, 21.23194], [10.08745, 0.0, 26.828208], [6.820772, 1.5195, 15.614461], [5.367533, 1.5195, 21.23194], [16.251501, 1.5195, 26.920045], [6.877646, 0.0, 18.528269], [5.482951, 0.0, 24.163311], [12.982881, 1.5195, 18.504853], [11.609951, 1.5195, 24.163311], [9.687182, 0.0, 16.198231], [8.27045, 0.0, 21.848383], [6.887395, 0.0, 27.53311], [3.438626, 1.5195, 16.233473], [14.39745, 1.5195, 21.848383], [13.003079, 1.5195, 27.451027]]}}, "run_times": ["r²SCAN relaxation of a strained layer in the DFT code (20 atoms): 42 s on 16 vCPUs (Intel Xeon).", "r²SCAN bands and permittivity of a strained layer in the DFT code (20 atoms): 69 s on 16 vCPUs (AMD EPYC).", "r²SCAN, HSE06, dielectric-dependent hybrid and spin–orbit levels of a strained layer in the DFT code (20 atoms): 65 s on 16 vCPUs (AMD EPYC).", "r²SCAN relaxation of a strained layer in the DFT code (20 atoms): 25 s on 16 vCPUs (AMD EPYC).", "r²SCAN bands and permittivity of a strained layer in the DFT code (20 atoms): 334 s on 16 vCPUs (AMD EPYC).", "r²SCAN, HSE06, dielectric-dependent hybrid and spin–orbit levels of a strained layer in the DFT code (20 atoms): 135 s on 16 vCPUs (Intel Xeon).", "r²SCAN relaxation of the superlattice (100 atoms): 133 s on 16 vCPUs (Intel Xeon)."]}